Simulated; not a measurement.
{"formula": "BaGeF4", "space_group": "P4/nmm", "property": "band gap", "method": {"name": "HSE06, without phonons or spin–orbit coupling, but for the values that name the coupling", "program": "dft", "known_error": "In our tests on ten ionic halides to which it gave 4 to 6 eV, HSE06 was 1.1 to 2.6 eV narrower than the measured band gap."}, "values": {"band_gap_eV": 5.15, "gap_type": "direct", "valence_top_at": "M", "conduction_bottom_at": "M", "least_direct_gap_eV": 5.15, "band_gap_with_spin_orbit_eV": 5.15}, "structure": {"origin_choice": 2, "cell": {"a": 4.237, "c": 10.295}, "sites": [["Ba", "2c", 0.25, 0.25, 0.1487], ["Ge", "2c", 0.25, 0.25, 0.6168], ["F", "2a", 0.75, 0.25, 0], ["F", "2c", 0.25, 0.25, 0.7985], ["F", "4f", 0.75, 0.25, 0.3363]], "relaxed_in": "r²SCAN+rVV10", "starting_structure": "a calculated one from the Open Quantum Materials Database"}, "ground_state": {"method": "r²SCAN+rVV10", "program": "dft", "energy_above_hull_meV_per_atom": 81, "band_gap_eV": 4.41, "magnetic_order": "none"}, "notes_on_the_results": {"notes": ["Spin–orbit coupling doesn't change the gap in r²SCAN on this structure, and so is taken not to change HSE06's."]}, "run_times": {"this_property": ["HSE06 single point with band energies (12 atoms, 36 k-points, bands at 2 k-points): 14 s on 16 vCPUs (AMD EPYC).", "r²SCAN single point, 2 runs (12 atoms): 8 s (64 k-points) and 13 s (196 k-points) on 4 vCPUs (AMD EPYC).", "r²SCAN single point with band energies, 6 runs (12 atoms, 64 k-points): from 8 s (bands at 10 k-points) to 15 s (bands at 59 k-points) on 4 vCPUs (AMD EPYC), summing to 63 s.", "r²SCAN+SOC single point with band energies (12 atoms, 64 k-points, with a search for the band edges over many further k-points): 22 s on 16 vCPUs (AMD EPYC).", "Together these used 15 vCPU-minutes.", "Of these, the runs added for a study of the band edges with spin–orbit coupling (methods run: r²SCAN, r²SCAN+SOC) used 11 vCPU-minutes.", "A calculation may also rest on runs that weren't added for it."]}}